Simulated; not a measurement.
{"formula": "LaHfF7", "space_group": "P2_1", "property": "relaxed structure and formation energy", "method": {"name": "r²SCAN", "program": "dft", "known_error": "On oxides and halides in our tests, it missed measured formation enthalpies by 0.07 eV per atom and volumes by 1% on average. Its competing phases and elements may have used any of our builds. Put on one zero, their energies agreed within 0.13 meV per atom in nine of ten, but about one magnetic run in fifty ended in another state."}, "notes": ["A learned potential took the relaxation's first steps, and DFT finished it. No distortion of lower symmetry was looked for, except any that an order of spins or orbitals brings, so the crystal may be unstable against one.", "The values with spin–orbit coupling rest on a further run, with no atom moved. All the others leave it out.", "The hull is built from a list of measured and predicted phases of these elements, in the same method. Most of those were relaxed by a learned potential and then loosely by DFT, which in a few left the potential's cell as it was.", "In our tests the cohesive energies of 22 transition metals missed by 0.4 eV per atom on average, and a compound carries its elements' errors in proportion.", "A label such as F1 counts that element's sites, in the structure's order.", "The formation energy is relative to double hcp La, hcp Hf and F₂ molecules.", "Our list of phases has no other structure of this formula, so none was compared.", "The relaxed crystal is itself among the listed phases, one from the Materials Project.", "The gap of a halide in r²SCAN is typically 25 to 35% too narrow, by our tests."], "values": {"formation_energy_eV_per_atom": -4.24, "energy_above_hull_meV_per_atom": 27, "cohesive_energy_eV_per_atom": 6.07, "band_gap_eV": 7.37, "gap_is_direct": false, "least_direct_gap_eV": 7.38, "density_g_per_cm3": 4.81, "volume_Å3_per_atom": 17.27, "magnetic_order": "none", "formation_energy_with_spin_orbit_eV_per_atom": -4.239, "band_gap_with_spin_orbit_eV": 7.29, "least_direct_gap_with_spin_orbit_eV": 7.29, "dimensions_of_bonding": 3, "is_polar": true, "nearest_neighbours_Å": {"Hf–F": 2.0, "La–F": 2.32}, "neighbours": {"La": "8 F at 2.32 to 2.50 Å", "Hf": "6 F (4 at 2.00 and 2 at 2.01 Å) [HfF₆ octahedron, angles 87 to 94°]", "F1, F3, F4, F5, F6 and F7": "1 Hf at 2.00 to 2.01 Å and 1 La at 2.41 to 2.50 Å", "F2": "2 La at 2.32 and 2.34 Å (150° apart)"}, "lowest_mixture_of_other_formulas": [{"formula": "HfF4", "space_group": "P4_2/m", "share_of_atoms": 0.556, "formation_energy_eV_per_atom": -4.076, "structure_is_by_analogy": true}, {"formula": "LaF3", "space_group": "P-3c1", "share_of_atoms": 0.444, "formation_energy_eV_per_atom": -4.508, "structure_is_from": "the Materials Project"}], "energy_above_that_mixture_meV_per_atom": 27}, "structure": {"cell": {"a": 6.344, "b": 5.887, "c": 8.525, "beta": 102.42}, "sites": [["La", "2a", 0.159, 0, 0.1879], ["Hf", "2a", 0.3097, 0.0101, 0.7233], ["F", "2a", 0.0704, 0.7851, 0.7126], ["F", "2a", 0.063, 0.6757, 0.0294], ["F", "2a", 0.1035, 0.2719, 0.7071], ["F", "2a", 0.2638, 0.0006, 0.4841], ["F", "2a", 0.3539, 0.0195, 0.9629], ["F", "2a", 0.4584, 0.7428, 0.2702], ["F", "2a", 0.459, 0.2719, 0.257]], "relaxed_in": "r²SCAN", "before_relaxation": {"source": "a calculated one from the Materials Project", "space_group": "P2_1", "cell": {"a": 6.317, "b": 5.808, "c": 8.482, "beta": 102.03}, "sites": [["La", "2a", 0.1618, 0, 0.1873], ["Hf", "2a", 0.307, 0.0104, 0.7222], ["F", "2a", 0.0569, 0.7993, 0.7143], ["F", "2a", 0.0653, 0.6674, 0.0325], ["F", "2a", 0.1156, 0.2858, 0.7116], ["F", "2a", 0.2558, 0.0004, 0.4835], ["F", "2a", 0.3571, 0.0182, 0.9621], ["F", "2a", 0.4506, 0.7302, 0.2751], ["F", "2a", 0.4752, 0.2574, 0.2613]]}}, "notes_on_the_results": {"notes": ["Through its 8 F, La shares corners with 2 La and 6 Hf. Through its 6 F, Hf shares corners with 6 La.", "The HfF₄ in the mixture lies 6 meV per atom below a measured form, which is in space group C2/c (COD 1539700).", "No moments survive from a start with parallel spins.", "The band gap is indirect, from the zone-boundary point k = (0.5, 0, 0) to Γ. The least direct gap lies at Γ. Here k is in the reciprocal axes of the conventional cell."]}, "run_times": {"relaxation_and_ground_state": ["The learned potential PET-MAD, first guess at the structure, which DFT may not use (18 atoms): 11 s on 4 vCPUs (AMD EPYC).", "r²SCAN single point, 2 runs (18 atoms): 15 s (24 k-points) and 27 s (36 k-points, spin-polarised) on 4 vCPUs (AMD EPYC).", "r²SCAN single point (18 atoms, 120 k-points): 16 s on 16 vCPUs (AMD EPYC).", "r²SCAN relaxation (18 atoms, 36 k-points, 6 steps): 13 s on 16 vCPUs (AMD EPYC).", "r²SCAN single point with band energies, 2 runs (18 atoms, 36 k-points): 12 s (bands at 38 k-points) and 21 s (bands at 93 k-points) on 16 vCPUs (AMD EPYC).", "r²SCAN+SOC single point with band energies (18 atoms, 24 k-points, bands at 12 k-points): 26 s on 16 vCPUs (AMD EPYC).", "Together these used 27 vCPU-minutes."]}}